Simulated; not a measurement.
{"formula": "BaAgAuZn", "space_group": "R3m", "property": "Mössbauer parameters", "of": {"nucleus": "197Au"}, "method": {"name": "r²SCAN", "program": "dft", "known_error": "Those of linear gold(I) were 11 to 38% too small, and those of square-planar gold(III) up to 1.9 mm/s off, most of all where the measured one is near zero."}, "notes": ["Spin–orbit coupling is left out, which can move the gradients at and beside Au. In our tests it moved some heavy elements' by next to nothing, and Bi's in Bi₂Se₃ by over half.", "The line was fitted to shifts from −1.47 to +2.45 mm/s, so one outside that range may be further off."], "values": {"sites": {"Au": {"isomer_shift_mm_per_s": null, "quadrupole_splitting_mm_per_s": 2.82, "Vzz_1e21_V_per_m2": 26.6, "asymmetry": 0, "Vzz_axis": "along c"}}}, "structure": {"cell": {"a": 4.607, "c": 16.858}, "sites": [["Ba", "3a", 0, 0, 0], ["Ag", "3a", 0, 0, 0.1976], ["Au", "3a", 0, 0, 0.7993], ["Zn", "3a", 0, 0, 0.4945]], "relaxed_in": "r²SCAN", "starting_structure": "a calculated one from the Alexandria database"}, "ground_state": {"method": "r²SCAN", "program": "dft", "energy_above_hull_meV_per_atom": 48, "magnetic_order": "none"}, "notes_on_the_results": {"notes": ["The parameters are for atoms at rest. Velocities are for the γ ray of 77.3 keV. The splitting has the sign of eQVzz, for the ground level's tabulated quadrupole moment Q of +547 mb (Stone, IAEA, INDC(NDS)-0833, 2021).", "At Au the isomer shift comes out as +4.94 mm/s.", "By Löwdin's projections in the DFT code, Au's d orbitals hold 9.75 electrons, and dxy + dx²−y² − (dxz + dyz)/2 − dz² is −0.01, with z along the axis of Vzz. These counts move charge from anions to cations, so they compare only between sites with like neighbours, and to about 0.03 electron. A positive imbalance makes Vzz more positive, but uneven p orbitals, which aren't counted, often outweigh it.", "The isomer shift is against a source in Pt, from the density at the nucleus by a straight line that is fitted to the measured shifts of 12 sites. It misses those by nearly a fifth of their range, so the shift isn't given as a value."]}, "run_times": {"this_property": ["r²SCAN single point with electric field gradients (4 atoms, 12,348 k-points): 6.5 min on 4 vCPUs (Intel Xeon).", "r²SCAN single point with electric field gradients on a coarser k-mesh as a check (4 atoms, 5,324 k-points): 89 s on 4 vCPUs (Intel Xeon).", "r²SCAN single point (4 atoms, 2,646 k-points): 55 s on 4 vCPUs (AMD EPYC).", "Together these used 36 vCPU-minutes."]}}